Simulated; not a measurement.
{"formula": "Rh5Sn7", "space_group": "I4mm", "property": "relaxed structure and formation energy", "method": {"name": "r²SCAN", "program": "dft", "known_error": "On alloys and other crystals with few anions or none in our tests, it missed measured formation enthalpies by 0.05 eV per atom and volumes by 1.5% on average. Its competing phases and elements may have used any of our builds. Put on one zero, their energies agreed within 0.13 meV per atom in nine of ten, but about one magnetic run in fifty ended in another state."}, "notes": ["A learned potential took the relaxation's first steps, and DFT finished it. No distortion of lower symmetry was looked for, except any that an order of spins or orbitals brings, so the crystal may be unstable against one.", "The values with spin–orbit coupling rest on a further run, with no atom moved. All the others leave it out.", "The hull is built from a list of measured and predicted phases of these elements, in the same method. Most of those were relaxed by a learned potential and then loosely by DFT, which in a few left the potential's cell as it was.", "In our tests the cohesive energies of 22 transition metals missed by 0.4 eV per atom on average, and a compound carries its elements' errors in proportion.", "The states at the Fermi level are averaged over about 0.1 eV.", "A label such as Rh1 counts that element's sites, in the structure's order.", "The formation energy is relative to fcc Rh and grey Sn.", "Our list of phases has no other structure of this formula, so none was compared.", "r²SCAN puts grey tin, the reference for Sn, about 0.1 eV per atom too far below white tin, the metal (against the real difference in Mehl et al., arXiv:2010.07168). So a metal's formation energy can be about 0.1 eV too high for each Sn atom, as our fit to measured intermetallics also finds, with a wide scatter. That changes its energy above the hull only where elemental Sn is a competing phase."], "structure": {"cell": {"a": 8.571, "c": 6.433}, "sites": [["Rh", "2a", 0, 0, 0], ["Rh", "8d", 0.2447, 0, 0.3257], ["Sn", "2a", 0, 0, 0.5985], ["Sn", "4b", 0, 0.5, 0.0842], ["Sn", "8c", 0.2144, 0.2144, 0.9987]], "relaxed_in": "r²SCAN", "before_relaxation": {"source": "a calculated one from the Open Quantum Materials Database", "space_group": "I4mm", "cell": {"a": 8.655, "c": 6.481}, "sites": [["Rh", "2a", 0, 0, 0], ["Rh", "8d", 0.2434, 0, 0.3253], ["Sn", "2a", 0, 0, 0.5983], ["Sn", "4b", 0, 0.5, 0.0851], ["Sn", "8c", 0.214, 0.214, 0.9956]]}}, "values": {"formation_energy_eV_per_atom": -0.453, "energy_above_hull_meV_per_atom": 0, "cohesive_energy_eV_per_atom": 4.62, "band_gap_eV": 0.0, "states_at_fermi_level_per_eV_per_atom": 0.35, "unenhanced_sommerfeld_coefficient_mJ_per_K2_per_mol_of_atoms": 0.83, "density_g_per_cm3": 9.46, "volume_Å3_per_atom": 19.69, "magnetic_order": "none", "formation_energy_with_spin_orbit_eV_per_atom": -0.448, "band_gap_with_spin_orbit_eV": 0.0, "states_at_fermi_level_with_spin_orbit_per_eV_per_atom": 0.36, "dimensions_of_bonding": 3, "is_polar": true, "nearest_neighbours_Å": {"Rh–Sn": 2.58}, "neighbours": {"Rh1": "5 Sn (1 at 2.58 and 4 at 2.60 Å) and 4 Rh at 2.96 Å", "Rh2": "7 Sn at 2.68 to 2.81 Å and 3 Rh (1 at 2.96 and 2 at 2.97 Å)", "Sn1": "5 Rh (1 at 2.58 and 4 at 2.73 Å)", "Sn2": "4 Rh (2 at 2.68 and 2 at 2.75 Å) and 6 Sn (4 at 3.11 and 2 at 3.22 Å)", "Sn3": "5 Rh (1 at 2.60, 2 at 2.71 and 2 at 2.81 Å) and 4 Sn (2 at 3.11 and 2 at 3.33 Å)"}, "lowest_mixture_of_other_formulas": [{"formula": "RhSn", "space_group": "Pnma", "share_of_atoms": 0.5, "formation_energy_eV_per_atom": -0.488, "structure_is_by_analogy": true}, {"formula": "RhSn2", "space_group": "Fm-3m", "share_of_atoms": 0.5, "formation_energy_eV_per_atom": -0.407, "structure_is_by_analogy": true}], "energy_above_that_mixture_meV_per_atom": -6}, "notes_on_the_results": {"notes": ["The RhSn in the mixture lies 27 meV per atom below a measured form, which is in space group P2_13 (COD 1538742).", "The relaxed crystal is itself among the listed phases, one built by analogy with a form of Ir₅Sn₇.", "No lower state came from starting with parallel spins."]}, "run_times": {"relaxation_and_ground_state": ["The learned potential PET-MAD, first guess at the structure, which DFT may not use (12 atoms): 13 s on 4 vCPUs (AMD EPYC).", "r²SCAN single point, 5 runs (12 atoms): from 22 s (45 k-points, spin-polarised) to 60 s (360 k-points) on 4 vCPUs (Intel Xeon), summing to 3.5 min.", "r²SCAN relaxation (12 atoms, 192 k-points, 5 steps): 14 s on 16 vCPUs (Intel Xeon).", "r²SCAN single point with band energies (12 atoms, 192 k-points, bands at 94 k-points): 32 s on 16 vCPUs (Intel Xeon).", "r²SCAN single point with density of states (12 atoms, 5×5×5 k-mesh, 10×10×10 k-mesh for the density of states): 10 s on 16 vCPUs (AMD EPYC).", "r²SCAN+SOC single point with density of states (12 atoms, 5×5×5 k-mesh, 10×10×10 k-mesh for the density of states): 66 s on 16 vCPUs (Intel Xeon).", "Together these used 47 vCPU-minutes."]}}